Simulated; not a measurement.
{"reaction": "Ru(thd)2(CO)2 + H2 → RuH(thd)(CO)2 + Hthd", "what": "Exchange of thd in dicarbonylbis(2,2,6,6-tetramethyl-3,5-heptanedionato)ruthenium with H2, in the gas", "ligands": {"thd": "2,2,6,6-tetramethyl-3,5-heptanedionato", "CO": "carbonyl"}, "about": "Each species is calculated as one uncharged molecule in vacuum, in its lowest form found, whatever its form in a real solid, liquid or vapour. Molecules are chosen to fill series, and some have never been made.", "series": ["Exchange of X in Ru(CO)2X2 with H2, in the gas"], "method": {"program": "The DFT code, in Gaussian basis sets, with all electrons and scalar relativity (X2C).", "structures": "Shapes, conformers and spins were searched with the learned potential OrbMol-v2. The lowest few of each spin were then relaxed in PBE0-D3(BJ), which also gave the harmonic vibrations. That used x2c-TZVPPall on C and H, and the energies' basis on other atoms.", "energies": "Single points on those structures, each with a search for lower electronic states, in x2c-TZVPPall (quadruple zeta from K on) with added diffuse functions, and with no counterpoise correction. Open shells are unrestricted, and so is a singlet where that lowers it. Each species has the spin that is lowest in ωB97M-V, which is the main method. ωB97M(2) is a double hybrid. Its second-order term can fail badly for a partly filled d shell, above all in the first row.", "thermal_terms": "An ideal gas at 1 bar, of rigid rotors with PBE0-D3(BJ)'s unscaled harmonic vibrations. The entropy of modes under about 100 cm⁻¹ is damped by Grimme's formula. Only one conformer counts, so entropies and free energies of floppy molecules are rough. All the methods share these terms, and the spin–orbit shift.", "charges_and_bond_orders": "Intrinsic charges and spin populations come from the DFT code's own form of intrinsic atomic orbitals, and bond orders are Wiberg–Mayer indices in similar orbitals.", "spin_orbit_coupling": "Its shift is that of self-consistent two-component PBE0, in a triple-zeta basis with spin–orbit core potentials on heavy atoms. A light degenerate radical has its first-order lowering instead, and a free F, Cl or Br atom has its hydride's shift plus that lowering (an atom's from the DFT code's built-in PBE atom)."}, "check_against_measurements": "This reaction counts as unchecked, as the check had too few cases like it. On 30 measured exchange enthalpies (nearly all the mean, per ligand, of replacing all of a centre's halides, methyls or hydrides with HF or water), ωB97M-V is off by a mean of 5 kJ/mol (11%), and passes the marks that were set beforehand.", "check_of_the_search": "Of 139 random reactions that were searched again, with 2.5 times the effort and other random starts, 0 of 263 species and 2 of 32 saddles came out over 4 kJ/mol lower. The largest fall in a barrier was 41 kJ/mol (13%). The reaction enthalpies moved by a mean of 0.1 kJ/mol (0.04%). That leaves out 1 whose repeat hadn't ended.", "products_less_reactants": {"enthalpy_at_298_K_kJ_per_mol": {"ωB97M-V": 70.8, "PBE0-D3(BJ)": 48.8, "r²SCAN-D4": 72.4, "ωB97M(2)": 78.9}, "agreement": "The 4 values agree on its sign. They span 30 kJ/mol, or 42% of ωB97M-V's.", "its_parts_kJ_per_mol": {"ωB97M-V electronic energy": 59.1, "spin–orbit shift": 0.1, "PBE0-D3(BJ) zero-point energy": 18.8, "heating to 298 K": -7.2}, "PBE0-D3(BJ)_entropy_at_298_K_J_per_mol_K": 97, "ωB97M-V_Gibbs_energy_at_1_bar_kJ_per_mol": {"298 K": 42, "500 K": 21, "700 K": 1}, "D3(BJ)_dispersion's_part_of_PBE0's_value_kJ_per_mol": 33.3}, "barrier": {"path": "One step, in the reactant's spin, in which one molecule of the co-reactant binds to the centre, and passes a hydrogen to the leaving ligand's donor atom. No other mechanism was searched, and one may be faster. Oxidative addition followed by reductive elimination, a common path on a centre with d electrons to spare, wasn't searched.", "search": "It's the lowest found in 48 tries with the learned potential OrbMol-v2, refined in PBE0-D3(BJ). Only the potential's own saddle, which lies close by, was followed downhill to both sides.", "check_against_measurements": "This kind of step is unchecked, as the check had no such case. A check on 9 measured activation energies (of β-hydride elimination from alkyls of B, Al and Ga, and of the decay of SiH4, Si2H6 and GeH4) missed its marks, as only 5 gave a saddle in PBE0. With ωB97M-V added for such saddles, 9 of the same cases give one, and ωB97M-V is off by a mean of 10 kJ/mol (6.3%), and most on Si2H6, whose saddle lies under its products. Its changes between like molecules are 83% off, and too few are clear for a verdict.", "from_the_separate_reactants_to_the_saddle_without_tunnelling": {"enthalpy_at_298_K_kJ_per_mol": {"ωB97M-V": 154.2, "PBE0-D3(BJ)": 148.5, "r²SCAN-D4": 157.9, "ωB97M(2)": 165.7}, "agreement": "The 4 values agree on its sign. They span 17 kJ/mol, or 11% of ωB97M-V's.", "its_parts_kJ_per_mol": {"ωB97M-V electronic energy": 150.8, "spin–orbit shift": -0.2, "PBE0-D3(BJ) zero-point energy": 9.1, "heating to 298 K": -5.5}, "PBE0-D3(BJ)_entropy_at_298_K_J_per_mol_K": -104, "ωB97M-V_Gibbs_energy_at_1_bar_kJ_per_mol": {"298 K": 185, "500 K": 207, "700 K": 229}, "D3(BJ)_dispersion's_part_of_PBE0's_value_kJ_per_mol": -17.9}, "saddle_in_PBE0-D3(BJ)": {"imaginary_wavenumber_cm⁻¹": 252, "breaking": [{"bond": "H–H", "length_Å": 0.771, "order": 0.84}, {"bond": "Ru–O", "length_Å": 2.775, "order": 0.07}], "forming": [{"bond": "O–H", "length_Å": 1.788, "order": 0.05}, {"bond": "Ru–H", "length_Å": 2.237, "order": 0.07}], "moving_hydrogen's_intrinsic_charge_e": 0.07, "centre's_intrinsic_charge_e": 0.93, "atoms_Å": "Ru 0.000 0.000 0.000; C -2.127 4.151 0.105; C -2.247 3.462 -1.251; C -3.627 2.799 -1.364; C -2.076 4.491 -2.364; C -1.245 2.316 -1.341; O -0.938 1.797 -0.237; C -0.786 1.872 -2.590; C 0.062 0.797 -2.808; C 0.589 0.474 -4.207; C -0.044 1.326 -5.299; C 2.101 0.722 -4.186; C 0.315 -1.002 -4.503; O 0.519 -0.010 -1.931; H -2.884 4.934 0.182; H -1.145 4.613 0.227; H -2.270 3.443 0.919; H -3.758 2.040 -0.590; H -4.406 3.556 -1.247; H -3.756 2.320 -2.336; H -2.771 5.317 -2.198; H -2.296 4.080 -3.350; H -1.064 4.901 -2.380; H -1.105 2.426 -3.454; H 0.176 2.387 -5.171; H 0.360 1.021 -6.266; H -1.128 1.196 -5.337; H 2.324 1.768 -3.967; H 2.527 0.481 -5.162; H 2.585 0.100 -3.434; H 0.733 -1.263 -5.478; H -0.757 -1.207 -4.528; H 0.767 -1.643 -3.748; C -4.359 1.647 2.865; C -4.294 0.125 2.723; C -3.728 -0.483 4.007; C -5.696 -0.418 2.483; C -3.296 -0.180 1.593; O -2.148 0.268 1.737; C -3.710 -0.918 0.460; C -2.917 -1.192 -0.642; C -3.504 -1.947 -1.845; C -3.578 -0.951 -3.006; C -2.548 -3.084 -2.207; C -4.891 -2.524 -1.598; O -1.707 -0.851 -0.833; H -5.002 1.919 3.706; H -3.364 2.056 3.036; H -4.769 2.108 1.963; H -4.367 -0.230 4.856; H -3.676 -1.572 3.935; H -2.725 -0.103 4.200; H -5.702 -1.506 2.396; H -6.339 -0.151 3.325; H -6.144 0.002 1.580; H -4.722 -1.279 0.437; H -4.297 -0.158 -2.792; H -3.896 -1.461 -3.919; H -2.606 -0.490 -3.181; H -2.476 -3.808 -1.391; H -1.550 -2.701 -2.412; H -2.912 -3.610 -3.093; H -4.896 -3.219 -0.756; H -5.215 -3.072 -2.486; H -5.631 -1.744 -1.407; C 1.615 0.806 0.421; O 2.617 1.304 0.636; C 0.768 -1.701 0.190; O 1.239 -2.733 0.258; H 0.307 -0.129 2.212; H -0.455 -0.014 2.237"}}, "repeat_with_ωB97M-V's_structures": {"barrier": {"enthalpy_at_298_K_kJ_per_mol": {"ωB97M-V": 152.2, "PBE0-D3(BJ)": 148.3, "r²SCAN-D4": 158.2, "ωB97M(2)": 164.4}, "change_from_the_first_kJ_per_mol": {"ωB97M-V electronic energy": -0.8, "zero-point energy": -1.6}}}, "rates": {"method": "Transition-state theory for this one path, with no tunnelling or recrossing, for a free precursor molecule in 100 Pa of the co-reactant. It's capped where the step or its reverse would outrun the collisions of hard spheres 5 Å across. Oxidative addition followed by reductive elimination, a common path on a centre with d electrons to spare, wasn't searched. It's the forward rate alone, in the high-pressure limit, so a small molecule at a reactor's pressure can be far slower, and a surface far faster. The rates aren't checked against measurements, and an error of 10 kJ/mol changes one 8-fold at 300 °C. The methods share their entropies, whose error can be tenfold too, and isn't in the spread.", "200 °C": {"log10_of_the_rate_per_s": {"ωB97M-V": -12.5, "PBE0-D3(BJ)": -11.9, "r²SCAN-D4": -13.0, "ωB97M(2)": -13.8}, "spread_across_methods_in_powers_of_ten": 1.9, "in_ωB97M-V": {"set_by": "the saddle", "ΔH_kJ_per_mol": 153, "log10_of_the_prefactor_of_exp(−ΔH/RT)_per_s": 4.4}}, "300 °C": {"log10_of_the_rate_per_s": {"ωB97M-V": -9.5, "PBE0-D3(BJ)": -9.0, "r²SCAN-D4": -9.9, "ωB97M(2)": -10.6}, "spread_across_methods_in_powers_of_ten": 1.6, "in_ωB97M-V": {"set_by": "the saddle", "ΔH_kJ_per_mol": 153, "log10_of_the_prefactor_of_exp(−ΔH/RT)_per_s": 4.4}}, "400 °C": {"log10_of_the_rate_per_s": {"ωB97M-V": -7.4, "PBE0-D3(BJ)": -7.0, "r²SCAN-D4": -7.7, "ωB97M(2)": -8.3}, "spread_across_methods_in_powers_of_ten": 1.3, "in_ωB97M-V": {"set_by": "the saddle", "ΔH_kJ_per_mol": 153, "log10_of_the_prefactor_of_exp(−ΔH/RT)_per_s": 4.5}}}, "species": [{"species": "Ru(thd)2(CO)2", "name": "dicarbonylbis(2,2,6,6-tetramethyl-3,5-heptanedionato)ruthenium", "formula": "C24H38O6Ru", "spin": "singlet", "spins_tried": ["singlet", "triplet", "quintet"], "starts_relaxed": {"by the learned potential": 62, "by DFT, until clearly higher": 6}, "in_PBE0-D3(BJ)": {"bonds_to_the_centre": [{"ligand": "thd", "count": 2, "binds": "by 2 of its 2 possible donor atoms", "distances_Å": {"Ru–O": [2.039, 2.049]}, "sum_of_those_bonds'_orders": 0.73, "ligand's_intrinsic_charge_e": -0.46}, {"ligand": "CO", "count": 2, "distances_Å": {"Ru–C": 1.862}, "bond_order": 1.06, "relaxed_force_constant_N_per_m": 316, "ligand's_intrinsic_charge_e": -0.01}], "angles_degrees": {"C–Ru–C": [90], "C–Ru–O": [92, 93, 176], "O–Ru–O": [84, 91, 173]}, "centre's_charge_e": {"intrinsic": 0.93, "Bader": 1.41}, "dipole_moment_D": 3.28, "highest_filled_level_eV": -6.27, "orbital_gap_eV": 5.05, "zero_point_energy_kJ_per_mol": 1535.0, "entropy_at_298_K_J_per_mol_K": 885, "strongest_harmonic_infrared_bands_[cm⁻¹,km/mol]": [[1491, 353], [1568, 804], [1627, 652], [2088, 782], [2149, 809]], "atoms_Å": "Ru 0.000 0.000 0.000; C -1.764 4.359 -0.668; C -2.069 3.362 -1.790; C -3.470 2.779 -1.585; C -2.014 4.080 -3.130; C -1.072 2.211 -1.663; O -1.114 1.633 -0.539; C -0.224 1.869 -2.719; C 0.739 0.856 -2.720; C 1.559 0.563 -3.978; C 1.281 1.518 -5.132; C 3.042 0.641 -3.609; C 1.211 -0.864 -4.412; O 1.033 0.092 -1.755; H -2.487 5.177 -0.694; H -0.765 4.785 -0.783; H -1.820 3.873 0.305; H -3.531 2.240 -0.640; H -4.209 3.583 -1.582; H -3.725 2.088 -2.392; H -2.750 4.887 -3.136; H -2.252 3.412 -3.960; H -1.034 4.526 -3.313; H -0.322 2.442 -3.622; H 1.509 2.552 -4.869; H 1.911 1.245 -5.980; H 0.242 1.464 -5.464; H 3.315 1.651 -3.296; H 3.653 0.378 -4.475; H 3.276 -0.045 -2.796; H 1.800 -1.138 -5.290; H 0.153 -0.947 -4.672; H 1.422 -1.573 -3.612; C -3.243 1.347 3.061; C -3.193 -0.175 2.890; C -2.395 -0.795 4.039; C -4.612 -0.726 2.912; C -2.442 -0.450 1.586; O -1.244 -0.041 1.615; C -3.083 -1.079 0.515; C -2.537 -1.347 -0.742; C -3.349 -2.064 -1.821; C -3.451 -1.118 -3.021; C -2.568 -3.317 -2.225; C -4.748 -2.464 -1.375; O -1.369 -1.038 -1.117; H -3.740 1.598 4.001; H -2.238 1.767 3.072; H -3.801 1.814 2.246; H -2.878 -0.564 4.991; H -2.346 -1.882 3.940; H -1.379 -0.406 4.060; H -4.630 -1.811 2.788; H -5.069 -0.497 3.877; H -5.237 -0.277 2.138; H -4.100 -1.385 0.676; H -4.033 -0.230 -2.767; H -3.950 -1.625 -3.850; H -2.462 -0.799 -3.347; H -2.471 -4.008 -1.384; H -1.569 -3.055 -2.571; H -3.093 -3.836 -3.031; H -4.724 -3.151 -0.527; H -5.255 -2.972 -2.197; H -5.352 -1.596 -1.102; C 1.252 1.031 0.914; O 2.016 1.665 1.474; C 0.898 -1.546 0.518; O 1.447 -2.495 0.832"}}, {"species": "H2", "name": "hydrogen", "formula": "H2", "smiles": "[H][H]", "spin": "singlet"}, {"species": "RuH(thd)(CO)2", "name": "dicarbonylhydrido(2,2,6,6-tetramethyl-3,5-heptanedionato)ruthenium", "formula": "C13H20O4Ru", "spin": "singlet", "spins_tried": ["singlet", "triplet", "quintet"], "starts_relaxed": {"by the learned potential": 46, "by DFT, until clearly higher": 7}, "in_PBE0-D3(BJ)": {"bonds_to_the_centre": [{"ligand": "H", "count": 1, "distances_Å": {"Ru–H": 1.539}, "bond_order": 0.87, "relaxed_force_constant_N_per_m": 299, "ligand's_intrinsic_charge_e": 0.0}, {"ligand": "thd", "count": 1, "binds": "by 2 of its 2 possible donor atoms", "distances_Å": {"Ru–O": [2.04, 2.041]}, "sum_of_those_bonds'_orders": 0.65, "ligand's_intrinsic_charge_e": -0.5}, {"ligand": "CO", "count": 2, "distances_Å": {"Ru–C": 1.85}, "bond_order": 1.12, "relaxed_force_constant_N_per_m": 352, "ligand's_intrinsic_charge_e": -0.05}], "angles_degrees": {"C–Ru–C": [89], "C–Ru–H": [84], "C–Ru–O": [92, 177], "H–Ru–O": [99], "O–Ru–O": [86]}, "centre's_charge_e": {"intrinsic": 0.59, "Bader": 0.98}, "dipole_moment_D": 4.01, "highest_filled_level_eV": -6.82, "orbital_gap_eV": 5.02, "zero_point_energy_kJ_per_mol": 811.5, "entropy_at_298_K_J_per_mol_K": 614, "strongest_harmonic_infrared_bands_[cm⁻¹,km/mol]": [[1576, 517], [1624, 502], [2074, 966], [2141, 876], [3124, 196]], "atoms_Å": "Ru 0.000 0.000 0.000; H -1.314 -0.269 0.754; C 3.439 1.608 2.869; C 2.590 0.482 3.466; C 3.473 -0.414 4.323; C 1.483 1.083 4.336; C 1.917 -0.250 2.308; O 1.176 0.493 1.593; C 2.133 -1.610 2.086; C 1.604 -2.335 1.018; C 1.946 -3.808 0.813; C 2.594 -3.944 -0.568; C 0.631 -4.593 0.840; C 2.889 -4.369 1.868; O 0.822 -1.863 0.137; H 4.239 1.207 2.243; H 3.897 2.190 3.672; H 2.827 2.274 2.262; H 3.913 0.180 5.126; H 2.905 -1.224 4.785; H 4.293 -0.849 3.748; H 1.926 1.661 5.150; H 0.861 0.301 4.776; H 0.843 1.741 3.749; H 2.779 -2.130 2.770; H 3.536 -3.393 -0.615; H 1.933 -3.563 -1.345; H 2.805 -4.995 -0.774; H -0.058 -4.220 0.083; H 0.147 -4.514 1.816; H 0.828 -5.649 0.644; H 3.850 -3.850 1.873; H 3.084 -5.421 1.653; H 2.459 -4.312 2.870; C -0.982 -0.460 -1.498; O -1.604 -0.755 -2.410; C -0.651 1.725 -0.148; O -1.066 2.787 -0.223"}}, {"species": "Hthd", "name": "2,2,6,6-tetramethyl-3,5-heptanedione (enol)", "formula": "C11H20O2", "smiles": "CC(C)(C)C(=O)/C=C(\\O)C(C)(C)C", "spin": "singlet"}], "run_times": ["search over shapes, conformers and spins, with the learned potential OrbMol-v2, 4 runs (2 to 69 atoms): 10 to 2,154 s each on 4 vCPUs (AMD EPYC).", "PBE0-D3(BJ) relaxations and vibrations, in the DFT code (69 atoms): 337 s on one H200.", "single points in four functionals, with PBE0's charges and bond orders, in the DFT code, 2 runs (69 to 71 atoms): 73 to 108 s each on one H200.", "PBE0-D3(BJ) relaxations and vibrations, in the DFT code (2 atoms): 3 s on 4 vCPUs (AMD EPYC).", "single points in four functionals, with PBE0's charges and bond orders, in the DFT code, 2 runs (2 atoms): 7 to 10 s each on 4 vCPUs (AMD EPYC).", "PBE0-D3(BJ) relaxations and vibrations, in the DFT code, 2 runs (33 to 38 atoms): 122 to 1,974 s each on 16 vCPUs (AMD EPYC).", "single points in four functionals, with PBE0's charges and bond orders, in the DFT code, 2 runs (33 to 38 atoms): 116 to 468 s each on 16 vCPUs (AMD EPYC).", "PBE0 single points without and with spin–orbit coupling, in the DFT code, 2 runs (69 to 71 atoms): 95 to 106 s each on 32 vCPUs (AMD EPYC).", "PBE0 single points without and with spin–orbit coupling, in the DFT code (2 atoms): 3 s on 4 vCPUs (AMD EPYC).", "PBE0 single points without and with spin–orbit coupling, in the DFT code (38 atoms): 58 s on 16 vCPUs (AMD EPYC).", "PBE0 single points without and with spin–orbit coupling, in the DFT code (33 atoms): 37 s on 8 vCPUs (AMD EPYC).", "search for the saddle point, with the learned potential OrbMol-v2 (71 atoms): 6,861 s on 4 vCPUs (AMD EPYC).", "PBE0-D3(BJ) saddle search and vibrations, in the DFT code (71 atoms): 95 s on one H200.", "ωB97M-V saddle search, relaxations and vibrations, in the DFT code (71 atoms): 340 s on one H100.", "single points in four functionals, with PBE0's charges and bond orders, in the DFT code, 2 runs (69 to 71 atoms): 77 to 110 s each on one H100."]}